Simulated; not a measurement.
{"series": "Core levels of the products of the adsorption of the compounds M(NMe2)4 on Si(100)-(2×1), with one Cl on each dimer atom", "what_changes": "the central atom M", "about": "These values are gathered from the members' own records, and the series may have further members that aren't given here. A pair of members is compared in the methods that have both. The methods disagree on it if two put it in opposite orders, each by more than any stated margin, and it's otherwise too close to tell if one is within that margin. Signs are counted likewise. A percentage is null where the mean size is within the margin. Agreement between methods doesn't show that they're right.", "quantities": [{"quantity": "shift of the named atom's line from the free molecule's, in eV", "methods_and_checks": ["Plane-wave PAW DFT in VASP 6.6.1, as the difference of total energies with and without a core hole, corrected on a surface for the hole's periodic images. Each functional takes the same structure, which r²SCAN+rVV10 in our DFT code relaxed, mostly from a learned potential's proposal. Each element's binding energies are tied to one measured line, so the functionals' agreement on their size shows little, and it's their changes between members that test them. The runs have a frozen core, and on our test molecules r²SCAN's 2p shifts of Al, Si, P and S were on average 6 to 7% larger than all-electron PySCF's, by up to 0.6 eV, and some metals' were off by as large a share or more. A small shift whose initial- and final-state parts nearly cancel can be off by a larger one. A member with unlike atoms of an element gives the sort that its note names. Unless the quantity names an element, that atom can be of another element from one member to the next, as the one that binds comes first. Outside metals each face has its own zero, its vacuum level, so a change of binding energy between faces includes that of their potentials, and spectra wouldn't show it as it stands. Members can differ in their site and coverage, and their own records have the known errors."], "members": [{"member": "Zr(NMe2)4", "note": "3d5/2 of Zr in C8H24N4Zr, bonded to 4 N, and to Cl of the surface; counted from free Zr(NMe2)4's Zr bonded to 4 N; its sort is unchecked against measurements", "r²SCAN": 0.54, "HSE06": 0.52, "PBEsol": 0.49}, {"member": "Sn(NMe2)4", "note": "3d5/2 of Sn in C4H12N2Sn, bonded to 2 N, and to 2 Cl of the surface; counted from free Sn(NMe2)4's Sn bonded to 4 N; its own record has a doubt; its sort is unchecked against measurements. Its energy was slow to settle, probably as electrons drifted into a level that the hole pulls down, so every functional's value may include some or all of that transfer.", "HSE06": 0.78, "PBEsol": 0.55}]}, {"quantity": "N 1s binding energy from the clean face's vacuum level, in eV", "methods_and_checks": ["Plane-wave PAW DFT in VASP 6.6.1, as the difference of total energies with and without a core hole, corrected on a surface for the hole's periodic images. Each functional takes the same structure, which r²SCAN+rVV10 in our DFT code relaxed, mostly from a learned potential's proposal. Each element's binding energies are tied to one measured line, so the functionals' agreement on their size shows little, and it's their changes between members that test them. The runs have a frozen core, and on our test molecules r²SCAN's 2p shifts of Al, Si, P and S were on average 6 to 7% larger than all-electron PySCF's, by up to 0.6 eV, and some metals' were off by as large a share or more. A small shift whose initial- and final-state parts nearly cancel can be off by a larger one. A member with unlike atoms of an element gives the sort that its note names. Unless the quantity names an element, that atom can be of another element from one member to the next, as the one that binds comes first. Outside metals each face has its own zero, its vacuum level, so a change of binding energy between faces includes that of their potentials, and spectra wouldn't show it as it stands. Members can differ in their site and coverage, and their own records have the known errors."], "members": [{"member": "Zr(NMe2)4", "note": "1s of N in C8H24N4Zr, bonded to 2 C and Zr, and to Si of the surface; its sort is unchecked against measurements", "r²SCAN": 404.02, "HSE06": 404.12, "PBEsol": 404.07}, {"member": "Sn(NMe2)4", "note": "1s of N in C2H6N, bonded to 2 C, and to Si of the surface; the mean of 1 at 403.34 and 1 at 404.11 in r²SCAN; its sort is unchecked against measurements", "r²SCAN": 403.72, "HSE06": 403.77, "PBEsol": 403.79}], "agreement": {"margin": 0.1, "all methods": {"on_each_member's_sign": {"agree": 2, "disagree": 0}, "on_each_pair's_order": {"agree": 1, "disagree": 0}}, "HSE06 against r²SCAN": {"on_each_member's_sign": {"agree": 2, "disagree": 0}, "on_each_pair's_order": {"agree": 1, "disagree": 0}, "mean_difference": 0.075, "mean_absolute_difference_as_percent_of_the_mean_size": 0.0, "mean_absolute_difference_in_changes_between_members_as_percent_of_their_mean_size": 16.7}, "PBEsol against r²SCAN": {"on_each_member's_sign": {"agree": 2, "disagree": 0}, "on_each_pair's_order": {"agree": 1, "disagree": 0}, "mean_difference": 0.06, "mean_absolute_difference_as_percent_of_the_mean_size": 0.0, "mean_absolute_difference_in_changes_between_members_as_percent_of_their_mean_size": 6.7}}}, {"quantity": "C 1s binding energy from the clean face's vacuum level, in eV", "methods_and_checks": ["Plane-wave PAW DFT in VASP 6.6.1, as the difference of total energies with and without a core hole, corrected on a surface for the hole's periodic images. Each functional takes the same structure, which r²SCAN+rVV10 in our DFT code relaxed, mostly from a learned potential's proposal. Each element's binding energies are tied to one measured line, so the functionals' agreement on their size shows little, and it's their changes between members that test them. The runs have a frozen core, and on our test molecules r²SCAN's 2p shifts of Al, Si, P and S were on average 6 to 7% larger than all-electron PySCF's, by up to 0.6 eV, and some metals' were off by as large a share or more. A small shift whose initial- and final-state parts nearly cancel can be off by a larger one. A member with unlike atoms of an element gives the sort that its note names. Unless the quantity names an element, that atom can be of another element from one member to the next, as the one that binds comes first. Outside metals each face has its own zero, its vacuum level, so a change of binding energy between faces includes that of their potentials, and spectra wouldn't show it as it stands. Members can differ in their site and coverage, and their own records have the known errors."], "members": [{"member": "Zr(NMe2)4", "note": "1s of C in C8H24N4Zr, bonded to 3 H and N; its sort is unchecked against measurements", "r²SCAN": 291.01, "HSE06": 291.01, "PBEsol": 290.96}, {"member": "Sn(NMe2)4", "note": "1s of C in C2H6N, bonded to 3 H and N; its sort is unchecked against measurements", "r²SCAN": 290.32, "HSE06": 290.34, "PBEsol": 290.22}], "agreement": {"margin": 0.1, "all methods": {"on_each_member's_sign": {"agree": 2, "disagree": 0}, "on_each_pair's_order": {"agree": 1, "disagree": 0}}, "HSE06 against r²SCAN": {"on_each_member's_sign": {"agree": 2, "disagree": 0}, "on_each_pair's_order": {"agree": 1, "disagree": 0}, "mean_difference": 0.01, "mean_absolute_difference_as_percent_of_the_mean_size": 0.0, "mean_absolute_difference_in_changes_between_members_as_percent_of_their_mean_size": 2.9}, "PBEsol against r²SCAN": {"on_each_member's_sign": {"agree": 2, "disagree": 0}, "on_each_pair's_order": {"agree": 1, "disagree": 0}, "mean_difference": -0.075, "mean_absolute_difference_as_percent_of_the_mean_size": 0.0, "mean_absolute_difference_in_changes_between_members_as_percent_of_their_mean_size": 7.2}}}, {"quantity": "shift from the substrate's own line, of a surface atom that the species has changed, in eV", "methods_and_checks": ["Plane-wave PAW DFT in VASP 6.6.1, as the difference of total energies with and without a core hole, corrected on a surface for the hole's periodic images. Each functional takes the same structure, which r²SCAN+rVV10 in our DFT code relaxed, mostly from a learned potential's proposal. Each element's binding energies are tied to one measured line, so the functionals' agreement on their size shows little, and it's their changes between members that test them. The runs have a frozen core, and on our test molecules r²SCAN's 2p shifts of Al, Si, P and S were on average 6 to 7% larger than all-electron PySCF's, by up to 0.6 eV, and some metals' were off by as large a share or more. A small shift whose initial- and final-state parts nearly cancel can be off by a larger one. A member with unlike atoms of an element gives the sort that its note names. Unless the quantity names an element, that atom can be of another element from one member to the next, as the one that binds comes first. Outside metals each face has its own zero, its vacuum level, so a change of binding energy between faces includes that of their potentials, and spectra wouldn't show it as it stands. Members can differ in their site and coverage, and their own records have the known errors."], "members": [{"member": "Zr(NMe2)4", "note": "2p3/2 of surface Si bonded to 3 Si, and to N of the species; its sort is unchecked against measurements", "r²SCAN": 0.75, "HSE06": 0.79, "PBEsol": 0.65}, {"member": "Sn(NMe2)4", "note": "2p3/2 of surface Si bonded to 3 Si, and to N of the species; its sort is unchecked against measurements", "r²SCAN": 0.52, "HSE06": 0.53, "PBEsol": 0.44}], "agreement": {"margin": 0.1, "all methods": {"on_each_member's_sign": {"agree": 2, "disagree": 0}, "on_each_pair's_order": {"agree": 1, "disagree": 0}}, "HSE06 against r²SCAN": {"on_each_member's_sign": {"agree": 2, "disagree": 0}, "on_each_pair's_order": {"agree": 1, "disagree": 0}, "mean_difference": 0.025, "mean_absolute_difference_as_percent_of_the_mean_size": 3.9, "mean_absolute_difference_in_changes_between_members_as_percent_of_their_mean_size": 13.0}, "PBEsol against r²SCAN": {"on_each_member's_sign": {"agree": 2, "disagree": 0}, "on_each_pair's_order": {"agree": 1, "disagree": 0}, "mean_difference": -0.09, "mean_absolute_difference_as_percent_of_the_mean_size": 14.2, "mean_absolute_difference_in_changes_between_members_as_percent_of_their_mean_size": 8.7}}}]}